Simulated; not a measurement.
{"formula": "YZr2Ga2", "space_group": "P4/mbm", "property": "electric field gradients and quadrupole couplings", "method": {"name": "r²SCAN", "program": "dft", "known_error": "In our tests on 74 crystals, none a known magnet or with a U, 83 quadrupole couplings lay typically 10% from the measured ones, but small ones can be far off, and in four salts with nearly degenerate d orbitals Fe's Mössbauer splittings were mostly 1.6 to 3 times too large."}, "notes": ["The gradients are for atoms at rest. Vzz is the tensor's principal value of largest size. A coupling is the size of eQVzz/h, for the isotope's tabulated quadrupole moment Q (Stone, IAEA, INDC(NDS)-0833, 2021).", "The gradients are those of the magnetic state, whose order, uneven filling of the orbitals or slight distortion can give a site a gradient or an asymmetry that the structure's symmetry forbids. Where it makes a site's atoms differ, the largest is given. An NQR line leaves out the hyperfine field of that order, which would split it."], "caution": "Some of these results are doubtful; see the notes after them.", "structure": {"cell": {"a": 7.525, "c": 3.776}, "sites": [["Y", "2a", 0, 0, 0], ["Zr", "4h", 0.1756, 0.6756, 0.5], ["Ga", "4g", 0.3804, 0.8804, 0]], "relaxed_in": "r²SCAN", "starting_structure": "a calculated one from the Alexandria database"}, "values": {"sites": {"Y": {"Vzz_1e21_V_per_m2": 6.61, "asymmetry": 0.0}, "Zr": {"Vzz_1e21_V_per_m2": 6.81, "asymmetry": 0.32, "isotope": "91Zr", "quadrupole_coupling_size_MHz": 29.0, "highest_NQR_line_MHz": 8.52}, "Ga": {"Vzz_1e21_V_per_m2": -3.2, "asymmetry": 0.08, "Vzz_axis": "at right angles to c", "isotope": "69Ga", "quadrupole_coupling_size_MHz": 13.2, "highest_NQR_line_MHz": 6.63}}}, "ground_state": {"method": "r²SCAN", "program": "dft", "energy_above_hull_meV_per_atom": 101, "magnetic_order": "ferromagnetic", "kind_of_order_is_decided_in_this_method": false}, "notes_on_the_results": {"notes": ["Among the atoms of Ga, Vzz lies along 2 different directions.", "By Löwdin's projections, Ga's p orbital along the axis of Vzz holds 0.95 electrons, and the two across it 0.83 each on average. These counts move charge from anions to cations, so they compare only between sites with like neighbours, and to about 0.03 electron. In our tests an imbalance of under 0.2 electron followed the gradient poorly.", "At Y and Zr, a coarser mesh of k-points may change the gradient by up to a quarter, or by 0.04 × 10²¹ V/m² where it is small.", "The remaining notes are on the crystal's structure and ground state.", "The magnetic order is undecided, since the lowest states are too close to rank with confidence. DFT often gives a metal weak moments that the real one lacks, so this one's may not be real."]}, "run_times": {"this_property": ["r²SCAN single point with electric field gradients, 2 runs (10 atoms, spin-polarised): 44 s (882 k-points) and 1.9 min (1,792 k-points) on 16 vCPUs (Intel Xeon).", "r²SCAN single point (10 atoms, 400 k-points, spin-polarised): 32 s on 16 vCPUs (Intel Xeon).", "Together these used 51 vCPU-minutes."]}}